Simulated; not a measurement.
{"material": "amorphous Ta₄₇W₂₀Ti₁₁Te₂₂ oxide", "family": "optical oxide films and glasses", "design": {"base": "Ta", "second": "Te", "second_percent": 22, "third": "Ti", "third_percent": 11, "fourth": "W", "fourth_percent": 20}, "nominal_atomic_percent": {"O": 70.89, "Ta": 13.68, "Te": 6.4, "Ti": 3.2, "W": 5.82}, "method": "One cell of this glass, which learned potentials quenched from the melt and DFT then relaxed. One cell's values scatter about the glass's. Springs kept the hot anions from pairing. So fast a quench leaves more disorder than a real glass has, and the composition may really crystallise or unmix. VASP then calculated the cells in r²SCAN+rVV10 at one k-point, without spin. A cell counts as relaxed if no force is over 0.15 eV/Å. A learned potential proposes how the ions follow a strain or a field, and directions in which it slides are pinned. That can leave one cell's modulus a fifth too high. The moduli are Voigt's averages, an upper bound. Neighbours are counted within 1.32 times the cation's usual distance to its three nearest anions, and their means are over the cations. The mean bond length averages each kind of bond's median. The formation energy is from the elements' crystals and molecules, whose runs had their own cutoff and k-meshes, with no correction. The electrons' responses are plain r²SCAN's. The spectrum is of independent electrons on a finer mesh, with the empty bands raised by HSE06's shift. Tauc's line is fitted where α is 30,000 to 200,000 per cm, and no gap is given where it ends well below the cells' lowest transitions. The index is at 633 nm, from ε∞ in a finite field, with that spectrum's dispersion.", "check_against_measurements": {"summary": "Against measurements on dense films and bulk glasses of oxides and oxynitrides, this method's mean error, and its root-mean-square error in a change, were: density 1% low and 5% (45 cases); Young's modulus 18% low and 21% (29 cases); index 1% high and 3% (34 cases); dielectric constant κ 3% low and 37% (76 cases); Tauc gap 13% low and 23% (31 cases, and 1 with no value). Over amorphous materials of all sorts, they were 1% high and 2% for 50 bond lengths, and 1% high and 13% for 53 coordination numbers. No formation energy or thermal conductivity was compared.", "properties": {"density": {"bar": "met", "least_change_taken_as_resolved": "12%"}, "Young's modulus": {"bar": "missed, with an error in a change of 21% (23% among films), against a bar of 11% and 64% for predicting no change", "least_change_taken_as_resolved": "26%"}, "refractive index": {"bar": "missed, with an error in a change of 4.1% among films, against a bar of 3.5% and 19% for predicting no change", "least_change_taken_as_resolved": "7%"}, "dielectric constant κ": {"bar": "missed, with an error in a change of 37% (45% among films), against a bar of 15% and 90% for predicting no change", "least_change_taken_as_resolved": "57%"}, "Tauc gap": {"bar": "missed, with an error in a change of 23%, against a bar of 9% and 39% for predicting no change", "least_change_taken_as_resolved": "26%"}, "mean bond length": {"bar": "missed, with an error in a change of 2.7% among films, against a bar of 2% and 22% for predicting no change", "least_change_taken_as_resolved": "4%"}, "mean coordination number": {"bar": "missed, with an error in a change of 13% (15% among films), against a bar of 10% and 69% for predicting no change", "least_change_taken_as_resolved": "17%"}}}, "atoms_in_the_cell": {"O": 71, "Ta": 14, "Te": 6, "Ti": 3, "W": 6}, "density_g_per_cm3": 6.403, "youngs_modulus_gpa": 71.36, "mean_coordination": 5.069, "mean_bond_length_angstrom": 1.925, "formation_energy_ev_per_atom": -2.531, "bulk_modulus_gpa": 47.24, "shear_modulus_gpa": 28.585, "failures": [], "structure_from_the_learned_potential": {"cubic_cell_side_angstrom": 11.412, "positions_angstrom": {"O": [[9.075, 4.116, 2.082], [6.645, 9.582, 2.067], [7.759, 6.815, 9.756], [11.072, 6.318, 3.525], [1.618, 7.304, 9.0], [9.389, 10.519, 6.291], [8.883, 5.205, 11.046], [5.134, 6.528, 4.08], [8.306, 8.735, 11.269], [1.903, 10.24, 4.699], [10.814, 4.721, 9.413], [0.052, 2.84, 1.445], [5.414, 0.187, 3.047], [0.384, 0.501, 6.506], [5.661, 8.1, 10.721], [2.194, 5.055, 10.465], [5.282, 5.727, 6.848], [9.69, 0.028, 9.862], [6.921, 4.625, 3.273], [5.173, 5.366, 0.456], [4.337, 11.073, 6.022], [9.153, 2.336, 11.185], [4.683, 8.423, 6.079], [7.096, 10.685, 10.157], [10.037, 2.658, 3.838], [4.776, 5.969, 9.318], [8.421, 8.933, 8.303], [9.389, 1.701, 7.371], [7.797, 0.357, 0.901], [7.084, 9.375, 5.477], [10.252, 8.241, 6.015], [3.309, 0.864, 11.229], [8.282, 10.879, 3.768], [1.979, 5.767, 2.169], [10.478, 9.641, 3.661], [3.916, 9.992, 1.233], [7.666, 2.714, 5.513], [7.448, 1.934, 3.012], [8.696, 7.486, 4.281], [6.772, 0.454, 6.995], [0.943, 7.472, 0.164], [1.373, 2.544, 10.082], [10.358, 7.156, 9.556], [2.414, 1.046, 7.901], [0.235, 5.78, 6.213], [4.186, 3.256, 9.79], [2.439, 9.787, 7.397], [3.173, 9.339, 10.285], [1.381, 10.75, 1.447], [9.071, 4.854, 5.013], [9.935, 7.208, 1.323], [9.324, 6.39, 7.317], [7.412, 1.722, 9.26], [5.659, 3.151, 7.502], [2.685, 1.577, 5.166], [1.253, 10.781, 10.153], [0.341, 0.63, 3.511], [11.346, 5.299, 0.547], [4.377, 4.215, 2.588], [11.292, 9.386, 8.411], [1.198, 8.357, 2.615], [0.755, 3.201, 7.2], [5.788, 9.373, 8.274], [7.246, 6.62, 1.495], [2.399, 2.492, 2.758], [2.635, 6.461, 5.83], [2.906, 4.509, 7.641], [0.893, 3.776, 4.56], [8.161, 4.025, 8.23], [4.728, 7.458, 1.798], [3.39, 4.196, 5.054]], "Ta": [[8.933, 9.258, 4.825], [5.607, 5.598, 2.397], [9.988, 3.808, 0.609], [7.343, 2.389, 7.334], [1.686, 9.224, 8.939], [10.089, 6.354, 5.198], [9.062, 5.469, 8.948], [0.786, 10.175, 3.223], [2.487, 0.052, 6.175], [7.061, 8.863, 9.683], [0.44, 2.485, 3.241], [0.601, 6.144, 10.191], [5.91, 10.248, 6.65], [1.674, 4.56, 6.115]], "Te": [[0.718, 1.736, 8.407], [4.296, 6.802, 10.96], [10.002, 0.833, 5.836], [4.918, 9.189, 2.624], [3.884, 2.775, 3.902], [2.825, 3.294, 11.053]], "Ti": [[8.336, 3.524, 3.914], [9.997, 8.225, 7.952], [4.526, 4.431, 8.315]], "W": [[8.497, 6.995, 0.334], [4.395, 6.731, 5.716], [7.135, 0.236, 2.606], [2.598, 10.713, 0.046], [8.276, 0.741, 10.479], [0.599, 6.736, 1.932]]}}, "structure_relaxed_by_dft": {"cubic_cell_side_angstrom": 11.379, "positions_angstrom": {"O": [[9.069, 4.083, 2.064], [6.606, 9.545, 2.119], [7.747, 6.808, 9.72], [11.035, 6.297, 3.518], [1.626, 7.271, 8.964], [9.378, 10.496, 6.265], [8.841, 5.203, 11.032], [5.135, 6.509, 4.047], [8.262, 8.728, 11.229], [1.888, 10.211, 4.706], [10.765, 4.659, 9.443], [0.077, 2.82, 1.414], [5.341, 0.197, 3.055], [0.359, 0.501, 6.523], [5.65, 8.056, 10.717], [2.221, 5.036, 10.437], [5.277, 5.74, 6.83], [9.621, 11.367, 9.835], [6.906, 4.595, 3.255], [5.151, 5.345, 0.436], [4.305, 11.097, 6.005], [9.143, 2.308, 11.137], [4.656, 8.441, 6.018], [7.008, 10.67, 10.105], [10.034, 2.657, 3.808], [4.774, 5.968, 9.287], [8.384, 8.935, 8.27], [9.351, 1.675, 7.374], [7.681, 0.374, 0.888], [7.043, 9.381, 5.438], [10.23, 8.228, 5.995], [3.348, 0.89, 11.196], [8.278, 10.855, 3.732], [1.986, 5.723, 2.179], [10.449, 9.578, 3.622], [3.942, 9.959, 1.212], [7.682, 2.664, 5.491], [7.409, 1.925, 3.026], [8.646, 7.459, 4.303], [6.74, 0.444, 6.995], [0.982, 7.448, 0.161], [1.421, 2.546, 10.055], [10.342, 7.115, 9.531], [2.384, 1.044, 7.911], [0.249, 5.774, 6.207], [4.2, 3.254, 9.762], [2.441, 9.764, 7.374], [3.182, 9.309, 10.248], [1.409, 10.737, 1.448], [9.046, 4.827, 5.006], [9.937, 7.232, 1.314], [9.316, 6.371, 7.297], [7.362, 1.744, 9.246], [5.623, 3.137, 7.44], [2.62, 1.597, 5.148], [1.262, 10.765, 10.13], [0.326, 0.617, 3.511], [11.325, 5.293, 0.555], [4.364, 4.171, 2.585], [11.259, 9.364, 8.405], [1.26, 8.322, 2.612], [0.769, 3.186, 7.18], [5.718, 9.313, 8.246], [7.232, 6.611, 1.516], [2.434, 2.436, 2.734], [2.63, 6.444, 5.778], [2.901, 4.515, 7.639], [0.915, 3.779, 4.52], [8.112, 4.018, 8.194], [4.702, 7.425, 1.782], [3.414, 4.16, 5.063]], "Ta": [[8.894, 9.253, 4.797], [5.588, 5.56, 2.376], [9.981, 3.785, 0.579], [7.315, 2.357, 7.31], [1.697, 9.192, 8.919], [10.052, 6.338, 5.197], [9.029, 5.442, 8.935], [0.789, 10.139, 3.212], [2.444, 0.065, 6.172], [7.013, 8.85, 9.638], [0.471, 2.47, 3.212], [0.602, 6.122, 10.171], [5.854, 10.213, 6.624], [1.681, 4.548, 6.09]], "Te": [[0.701, 1.754, 8.412], [4.273, 6.782, 10.916], [9.967, 0.848, 5.826], [4.87, 9.134, 2.625], [3.883, 2.74, 3.909], [2.854, 3.3, 11.033]], "Ti": [[8.328, 3.506, 3.893], [9.964, 8.228, 7.913], [4.529, 4.416, 8.288]], "W": [[8.483, 6.991, 0.338], [4.39, 6.73, 5.684], [7.064, 0.233, 2.61], [2.62, 10.702, 0.042], [8.218, 0.735, 10.451], [0.614, 6.718, 1.939]]}}, "run_times": ["melt and quench on the learned potential PET-MAD-S 1.6 (with VASP's single points, to correct its pressure), 6 runs (100 to 103 atoms): 7,285 to 11,240 s each on 4 vCPUs (AMD EPYC).", "r²SCAN+rVV10 relaxation in VASP, 6 runs (100 to 103 atoms): 661 to 3,902 s each on 16 vCPUs (AMD EPYC, Intel Xeon).", "r²SCAN response to a field in VASP, 4 runs (100 to 103 atoms): 2,985 to 5,094 s each on 16 vCPUs (AMD EPYC).", "r²SCAN response to a field in VASP (again, by damped steps, as the Born charges had missed their sum rule) (100 atoms): 3,833 s on 16 vCPUs (AMD EPYC).", "r²SCAN+rVV10 force constants in VASP, 4 runs (100 to 103 atoms): 685 to 2,546 s each on 16 vCPUs (AMD EPYC).", "r²SCAN+rVV10 elastic constants in VASP, 6 runs (100 to 103 atoms): 1,175 to 1,677 s each on 16 vCPUs (AMD EPYC, Intel Xeon).", "HSE06 levels in VASP, 4 runs (100 to 103 atoms): 256 to 308 s each on 16 vCPUs (AMD EPYC, Intel Xeon).", "r²SCAN optical spectrum in VASP, 4 runs (100 to 103 atoms): 592 to 1,199 s each on 16 vCPUs (AMD EPYC, Intel Xeon)."]}